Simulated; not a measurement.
{"material": "amorphous SiO₂/largely crystalline HfO₂ with an oxide layer of Pb", "family": "dipole layers between amorphous silica and largely crystalline hafnia", "design": {"dopant": "Pb", "codopant": null, "share": 50}, "added_cations_1e14_per_cm2": {"Pb": 7.26}, "method": "Learned potentials made this structure. NEP89 quenched the two films, and PET-MAD relaxed them, and then, with every mass set to 25 u, melted the middle of the stack at 5000 K, held it at 3200 K for 4.5 ps, cooled it to 1400 K in 9 ps and then to 100 K, and relaxed it. r²SCAN at 500 eV (PAW, Γ point, dipole correction) then relaxed it for up to 12 steps, towards 0.12 eV/Å. Atoms tagged 0 stayed where the potentials put them, and those tagged 2 moved as one body. The undoped stacks' and crystalline oxides' values were calculated beforehand in the DFT code, with the same PAW files. A threshold shift is the vacuum step of a blank, which is the same stack with a layer of HfO₂, less this stack's.", "check_against_measurements": "This method missed its check: for six elements, differences between mean shifts were 0.32 V off, where 0.25 was allowed and predicting no change gives 0.44. That supports a large change's direction, and not its size. The other quantities are unchecked. No measured shift was compared for Pb.", "limits": "There is no silicon channel, gate metal or fixed charge, and the layer was put at the interface by hand. The potentials have no explicit long-range electrostatics. PET-MAD's energies favour large dipoles more than r²SCAN's do, so it probably exaggerates differences between layers. The slab's free faces can set its gap. The melt's height is fixed by an assumed volume for each oxide, which the added thickness mostly repeats.", "note": "This is one small glass. Its step scatters from glass to glass by 0.6 to 1.2 V, depending on the layer, so only the mean of many is a prediction. A state's shares are as the DFT code divides it among the atoms, and another division would give other shares.", "zero_of_the_shifts": "The blank only adds HfO₂ to HfO₂, which should shift nothing, yet its vacuum step lies 0.26 ± 0.05 V from that of the stack with no layer, for an unknown cause. So the zero of these shifts is unsure by about that much, and those from the blank were mostly more negative than the measured ones.", "threshold_shift_of_all_cells_V": {"mean": -0.876, "standard_error": 0.071, "cells": 128, "mean_from_the_stack_with_no_layer": -0.611}, "r2SCAN": {"vacuum_step_hafnia_less_silica_eV": 0.109, "slab_gap_eV": 3.178, "highest_filled_state_shares": {"Si": 0.0, "O": 0.79, "Hf": 0.04, "Pb": 0.16}, "lowest_empty_state_shares": {"Si": 0.03, "O": 0.4, "Hf": 0.0, "Pb": 0.57}, "threshold_shift_V": -1.617, "largest_force_left_eV_per_angstrom": 0.584, "dopants": {"Pb": {"effective_coordination_number": 3.64, "oxygen_bond_angstrom": 2.373, "share_of_its_oxygens_on_Si": 0.44, "share_of_its_oxygens_on_Hf": 0.72}}, "Si_O_Si_bridges": 42, "oxygens_on_one_Si": 12, "O_O_bonds": 0}, "structure_from_the_learned_potentials": {"cell_angstrom": [10.5, 10.5, 30.0], "elements": "Si O O O O O O Si O Si O O Si O Si Si O O O O O O O Si O Si Si Si O Si O O Si O Si O O O Si Si O O O O O O Si Si O O O O O O Si Si O O O O O Si Si O O O O Si O Si O Si O Hf Hf O Hf Hf Hf O O Hf Hf O O Hf Hf O Hf O O O O O O O Hf O Hf Hf O O O Hf O O O O O O Hf O O Hf O O O Hf O O O Hf O O O Hf O Hf O O O O O O O Hf Hf O Hf Hf O O O O O O O O Pb O O Pb Pb Pb O Pb Pb Pb Pb O", "tags": "0001010101010001011001101010100111000001011010011110001100101100101111101222212122212212112121222111122122112211111112222221122111212121122121111111111111111111", "positions_angstrom": [[4.192, 7.309, 6.484], [10.113, 2.678, 7.16], [5.676, 0.878, 5.362], [3.969, 5.804, 12.501], [7.445, 2.252, 6.868], [8.544, 4.82, 14.931], [2.158, 2.069, 6.639], [4.799, 9.391, 11.744], [2.629, 6.923, 6.257], [0.79, 2.726, 13.428], [1.363, 6.406, 8.585], [0.757, 4.883, 10.708], [7.486, 5.762, 8.819], [6.693, 7.176, 8.706], [5.198, 10.013, 6.182], [8.914, 0.234, 9.914], [8.448, 8.192, 6.618], [7.88, 5.686, 10.423], [2.203, 7.06, 10.985], [10.499, 6.681, 6.217], [5.989, 3.708, 5.495], [3.286, 3.942, 10.665], [10.023, 1.705, 13.566], [3.377, 1.341, 7.435], [8.554, 9.961, 13.616], [1.363, 6.176, 6.957], [7.364, 2.441, 16.313], [5.959, 2.256, 6.245], [3.754, 8.47, 12.568], [1.162, 3.162, 7.321], [6.44, 9.789, 7.203], [9.187, 6.133, 12.748], [0.975, 6.382, 10.154], [10.432, 0.088, 10.302], [8.837, 1.728, 7.465], [5.156, 6.067, 6.125], [8.263, 9.516, 9.021], [6.666, 4.734, 7.865], [5.213, 7.354, 9.322], [9.788, 5.444, 14.083], [4.788, 8.552, 5.578], [5.596, 3.803, 11.659], [4.881, 5.946, 10.062], [4.737, 2.256, 7.345], [7.892, 0.288, 11.204], [1.644, 3.34, 8.876], [6.424, 5.077, 6.271], [7.709, 9.596, 12.3], [6.126, 9.555, 12.686], [1.832, 2.393, 14.666], [0.32, 4.277, 13.628], [8.926, 6.031, 8.135], [8.643, 1.626, 9.073], [3.774, 10.405, 6.851], [4.495, 4.883, 11.255], [8.784, 6.756, 11.318], [4.245, 7.67, 8.082], [7.83, 5.786, 5.77], [5.15, 8.602, 10.354], [1.404, 4.589, 6.634], [10.375, 6.369, 15.316], [9.276, 0.617, 14.548], [8.938, 6.659, 6.625], [8.978, 0.225, 6.853], [8.012, 1.362, 15.308], [2.813, 1.052, 8.932], [10.113, 7.18, 10.481], [1.71, 3.587, 10.506], [1.351, 2.639, 11.829], [2.91, 7.071, 12.477], [8.017, 8.138, 11.669], [8.029, 9.513, 7.411], [7.687, 6.545, 16.965], [9.519, 1.427, 24.211], [4.271, 9.26, 23.11], [0.772, 7.821, 24.634], [6.02, 1.425, 24.211], [0.559, 8.225, 19.19], [9.519, 6.676, 24.21], [2.289, 3.245, 18.96], [2.521, 8.143, 22.817], [7.769, 9.263, 23.113], [2.52, 6.673, 24.207], [7.912, 6.676, 20.356], [0.767, 5.38, 24.576], [0.77, 4.009, 23.108], [9.23, 10.415, 20.535], [7.765, 5.383, 24.583], [5.368, 0.27, 18.114], [4.055, 9.587, 19.08], [7.771, 2.575, 24.637], [4.746, 0.289, 16.236], [6.02, 2.895, 22.822], [3.319, 5.569, 18.556], [7.771, 7.824, 24.638], [4.269, 7.821, 24.636], [7.769, 4.013, 23.111], [6.123, 4.468, 18.933], [1.775, 2.738, 17.033], [4.284, 3.642, 18.624], [9.424, 4.382, 18.935], [2.52, 2.893, 22.816], [4.268, 2.572, 24.636], [3.981, 7.601, 18.554], [7.765, 0.134, 24.586], [9.508, 0.174, 22.626], [7.732, 9.36, 20.993], [1.967, 8.148, 17.846], [0.772, 2.571, 24.635], [2.516, 0.169, 22.625], [2.507, 5.308, 20.5], [0.924, 6.72, 20.443], [9.777, 6.789, 18.446], [9.403, 5.288, 16.968], [10.225, 10.448, 15.616], [9.365, 9.27, 18.819], [6.207, 3.278, 15.542], [0.771, 9.259, 23.109], [9.519, 8.148, 22.822], [6.015, 0.172, 22.626], [0.767, 0.13, 24.578], [4.27, 4.01, 23.109], [2.517, 5.419, 22.624], [5.909, 7.237, 19.045], [4.632, 1.779, 19.275], [6.02, 6.673, 24.21], [6.014, 5.422, 22.624], [5.934, 5.815, 20.523], [4.027, 6.819, 20.637], [4.464, 7.599, 16.616], [4.27, 0.13, 24.581], [7.785, 4.21, 20.974], [6.021, 8.146, 22.822], [0.629, 9.523, 20.795], [9.508, 5.423, 22.625], [7.83, 3.206, 19.164], [9.641, 5.534, 20.527], [9.52, 2.897, 22.822], [2.52, 1.424, 24.208], [7.814, 7.807, 18.603], [4.27, 5.379, 24.58], [8.376, 3.462, 17.057], [4.266, 4.228, 20.836], [1.666, 0.852, 17.637], [8.685, 1.636, 19.87], [0.653, 4.313, 16.742], [3.703, 3.157, 16.696], [4.195, 0.353, 11.48], [1.994, 9.928, 10.103], [6.753, 1.836, 17.717], [6.777, 9.385, 17.74], [1.786, 9.841, 16.012], [2.173, 6.144, 15.723], [2.546, 0.97, 20.037], [1.908, 7.008, 13.682], [5.345, 1.965, 10.326], [6.45, 5.499, 15.219], [5.969, 8.856, 15.626], [4.377, 2.046, 14.729], [0.77, 4.277, 21.044]]}, "structure_after_r2SCAN": {"cell_angstrom": [10.5, 10.5, 30.0], "elements": "Si O O O O O O Si O Si O O Si O Si Si O O O O O O O Si O Si Si Si O Si O O Si O Si O O O Si Si O O O O O O Si Si O O O O O O Si Si O O O O O Si Si O O O O Si O Si O Si O Hf Hf O Hf Hf Hf O O Hf Hf O O Hf Hf O Hf O O O O O O O Hf O Hf Hf O O O Hf O O O O O O Hf O O Hf O O O Hf O O O Hf O O O Hf O Hf O O O O O O O Hf Hf O Hf Hf O O O O O O O O Pb O O Pb Pb Pb O Pb Pb Pb Pb O", "tags": "0001010101010001011001101010100111000001011010011110001100101100101111101222212122212212112121222111122122112211111112222221122111212121122121111111111111111111", "positions_angstrom": [[4.192, 7.309, 6.484], [10.113, 2.678, 7.16], [5.676, 0.878, 5.362], [3.904, 5.829, 12.41], [7.445, 2.252, 6.868], [8.267, 4.141, 14.351], [2.158, 2.069, 6.639], [4.909, 9.336, 11.787], [2.629, 6.923, 6.257], [0.576, 2.494, 13.028], [1.363, 6.406, 8.585], [1.035, 4.939, 10.778], [7.486, 5.762, 8.819], [6.693, 7.176, 8.706], [5.198, 10.013, 6.182], [8.869, 0.228, 9.924], [8.448, 8.192, 6.618], [7.869, 5.537, 10.378], [2.195, 7.27, 10.949], [10.499, 6.681, 6.217], [5.989, 3.708, 5.495], [3.419, 3.8, 10.663], [9.736, 1.579, 13.053], [3.377, 1.341, 7.435], [8.906, 9.588, 13.31], [1.363, 6.176, 6.957], [6.672, 1.658, 15.592], [5.959, 2.256, 6.245], [3.764, 8.497, 12.593], [1.162, 3.162, 7.321], [6.44, 9.789, 7.203], [9.044, 6.036, 12.686], [1.04, 6.431, 10.166], [10.359, 0.022, 10.341], [8.837, 1.728, 7.465], [5.156, 6.067, 6.125], [8.263, 9.516, 9.021], [6.666, 4.734, 7.865], [5.213, 7.354, 9.322], [9.525, 5.02, 13.837], [4.788, 8.552, 5.578], [5.684, 3.932, 11.751], [4.867, 5.919, 10.009], [4.737, 2.256, 7.345], [7.796, 0.204, 11.183], [1.644, 3.34, 8.876], [6.424, 5.077, 6.271], [7.754, 9.403, 12.202], [6.221, 9.363, 12.754], [1.592, 2.008, 14.164], [0.182, 4.053, 13.225], [8.926, 6.031, 8.135], [8.643, 1.626, 9.073], [3.774, 10.405, 6.851], [4.515, 4.892, 11.232], [8.748, 6.639, 11.244], [4.245, 7.67, 8.082], [7.83, 5.786, 5.77], [5.16, 8.574, 10.372], [1.404, 4.589, 6.634], [10.017, 5.715, 15.21], [9.181, 0.494, 14.153], [8.938, 6.659, 6.625], [8.978, 0.225, 6.853], [7.658, 0.823, 14.644], [2.813, 1.052, 8.932], [10.1, 7.068, 10.469], [1.82, 3.572, 10.447], [1.305, 2.434, 11.504], [2.859, 7.112, 12.469], [7.906, 7.995, 11.432], [8.029, 9.513, 7.411], [7.162, 5.723, 16.466], [8.85, 0.173, 23.568], [3.602, 8.006, 22.467], [0.104, 6.567, 23.992], [5.351, 0.171, 23.569], [-0.009, 7.112, 18.686], [8.85, 5.422, 23.567], [1.675, 2.289, 18.45], [1.852, 6.89, 22.175], [7.1, 8.009, 22.47], [1.852, 5.419, 23.564], [7.263, 5.46, 19.864], [0.098, 4.126, 23.934], [0.101, 2.756, 22.466], [8.596, 9.332, 19.875], [7.096, 4.129, 23.941], [4.734, -0.77, 17.605], [3.469, 8.542, 18.627], [7.102, 1.321, 23.994], [3.929, -0.992, 15.81], [5.352, 1.642, 22.179], [2.678, 4.547, 17.93], [7.102, 6.57, 23.995], [3.601, 6.567, 23.993], [7.1, 2.759, 22.469], [5.462, 3.439, 18.306], [1.064, 1.66, 16.469], [3.669, 2.545, 18.059], [8.769, 3.218, 18.33], [1.851, 1.639, 22.174], [3.599, 1.318, 23.993], [3.424, 6.534, 18.176], [7.096, -1.12, 23.943], [8.839, -1.08, 21.984], [7.178, 8.109, 20.223], [1.425, 7.054, 17.358], [0.104, 1.318, 23.992], [1.847, -1.085, 21.982], [1.818, 4.075, 19.855], [0.33, 5.544, 19.891], [9.13, 5.697, 18.104], [8.824, 4.368, 16.509], [10.208, 10.823, 15.351], [8.879, 8.223, 18.17], [5.557, 2.363, 14.65], [0.102, 8.006, 22.466], [8.85, 6.894, 22.179], [5.346, -1.081, 21.983], [0.098, -1.123, 23.936], [3.601, 2.757, 22.466], [1.848, 4.165, 21.982], [5.327, 6.198, 18.574], [4.155, 0.748, 18.785], [5.352, 5.419, 23.568], [5.345, 4.168, 21.981], [5.313, 4.667, 19.958], [3.396, 5.66, 20.075], [3.871, 6.476, 16.174], [3.602, -1.124, 23.938], [7.078, 2.959, 20.336], [5.352, 6.892, 22.18], [-0.002, 8.399, 20.226], [8.839, 4.169, 21.982], [7.116, 2.135, 18.498], [9.022, 4.368, 19.93], [8.851, 1.643, 22.179], [1.851, 0.17, 23.566], [7.226, 6.811, 18.237], [3.601, 4.125, 23.937], [7.463, 2.79, 16.402], [3.621, 3.08, 20.226], [1.269, -0.163, 17.401], [7.803, 0.419, 19.09], [0.016, 3.307, 16.277], [3.079, 1.962, 16.23], [4.48, 0.363, 11.516], [2.002, 10.293, 10.509], [6.002, 0.868, 16.846], [6.179, 8.398, 17.322], [1.406, 8.815, 15.77], [1.937, 5.218, 15.42], [1.999, -0.026, 19.58], [1.87, 6.915, 13.663], [5.628, 2.003, 10.455], [6.063, 4.593, 14.477], [5.443, 7.698, 15.269], [3.734, 0.955, 14.307], [0.081, 3.053, 20.41]]}, "run_times": ["melt and quench of 2 cells with the learned potential PET-MAD, 64 runs (160 atoms): 1,930 to 5,071 s each on 4 vCPUs (AMD EPYC, Intel Xeon).", "r²SCAN relaxation, 128 runs (160 atoms): 90 to 915 s each on 16 vCPUs (AMD EPYC, Intel Xeon).", "HSE06 single point, 4 runs (160 atoms): 415 to 471 s each on 16 vCPUs (AMD EPYC)."]}